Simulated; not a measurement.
{"material": "MoSTe on WSSe", "family": "stacked monolayers of transition-metal dichalcogenides", "design": {"first": "WSSe", "second": "MoSTe"}, "what": "The band offsets of one monolayer on another. The barrier for an electron is the second sheet's conduction edge less the first's, and for a hole the first's valence edge less the second's. Where a sheet's two faces are of different elements, the one named last faces the other sheet. A polar sheet's free structure may be given either way up. No sheet's stability was tested. Structures are Cartesian, in Å.", "method": "Each free sheet is relaxed in r²SCAN+rVV10 within its structure type, after a rough relaxation in PBEsol. Its band edges against the vacuum are HSE06's, with r²SCAN's shift by spin–orbit coupling. A slightly strained common cell, relaxed in r²SCAN+rVV10, adds the dipole that joining makes. It stands for a twisted or incommensurate stack, on which the spacing and binding depend. The sheets' mixing of states and screening of each other are left out, as are excitons, and an alloy is one ordered cell. All is in VASP, without spin polarisation.", "check_against_measurements": {"summary": "Five measured barriers for electrons, all between dichalcogenides of Mo, W or Pt, were missed by 0.07 eV on average, and the difference between two that share a sheet by 0.13 eV, against 0.29 for predicting no change. Three are differences of excitons' energies that neglect their binding, so are probably too small (Baranowski 2017, Catanzaro 2023, Zhao 2024), one is converted from a valence offset (Li 2021, with Goryca 2019's gaps), and the only one from tunnelling spectra was missed by 0.26 eV (Zhang 2025). No polar sheet, no sheet of Zr, Hf or Pd, and no gap or binding energy was checked.", "properties": {"barrier for electrons": {"bar": "missed, with only five measured junctions and four independent changes, where it asks for six of each (their error in a change was 0.13 eV, against 0.29 for predicting none)", "least_change_taken_as_resolved": "0.3 eV"}}, "failed": {"barrier for holes": "an error in a change of 1.12 eV, against a bar of 0.35 and 1.07 for predicting no change, mostly through three doubtful measurements among nine"}}, "caution": "Some of these results are doubtful; see the notes after them.", "first": {"name": "WSSe", "formula": "WSeS", "structure_type": "trigonal prisms, like MoS₂", "edges_against_the_facing_vacuum_eV": {"r2SCAN": {"valence": -5.272, "conduction": -3.432}, "HSE06": {"valence": -5.459, "conduction": -3.272}, "HSE06_with_spin_orbit_shift": {"valence": -5.229, "conduction": -3.325}}, "edges_in_this_cell's_zone": ["K", "K"], "gap_eV": 1.904, "least_direct_gap_eV": 1.904, "vacuum_rise_from_far_to_facing_side_eV": -0.709, "before_relaxing": {"symbols": ["S", "W", "Se"], "cell": [[3.1702, 0.0, 0.0], [-1.5851, 2.745474, 0.0], [0.0, 0.0, 17.387262]], "positions": [[0.0, 1.830316, 7.0], [0.0, 0.0, 8.583144], [0.0, 1.830316, 10.387262]]}, "relaxed": {"symbols": ["S", "W", "Se"], "cell": [[3.237731, 0.0, 0.0], [-1.618866, 2.803957, 0.0], [0.0, 0.0, 17.230382]], "positions": [[-0.0, 1.869305, 7.0], [-0.0, 0.0, 8.529773], [-0.0, 1.869305, 10.230382]]}}, "second": {"name": "MoSTe", "formula": "MoTeS", "structure_type": "trigonal prisms, like MoS₂", "edges_against_the_facing_vacuum_eV": {"r2SCAN": {"valence": -4.525, "conduction": -3.407}, "HSE06": {"valence": -4.752, "conduction": -3.243}, "HSE06_with_spin_orbit_shift": {"valence": -4.738, "conduction": -3.248}}, "edges_in_this_cell's_zone": ["0.06 Å⁻¹ from Γ", "K"], "gap_eV": 1.49, "least_direct_gap_eV": 1.747, "vacuum_rise_from_far_to_facing_side_eV": -1.564, "before_relaxing": {"symbols": ["S", "Mo", "Te"], "cell": [[3.1571, 0.0, 0.0], [-1.57855, 2.734129, 0.0], [0.0, 0.0, 17.622371]], "positions": [[-0.0, 1.822753, 7.0], [0.0, 0.0, 8.576602], [-0.0, 1.822753, 10.622371]]}, "relaxed": {"symbols": ["S", "Mo", "Te"], "cell": [[3.353592, 0.0, 0.0], [-1.676796, 2.904296, 0.0], [0.0, 0.0, 17.358721]], "positions": [[-0.0, 1.936197, 7.0], [-0.0, 0.0, 8.468787], [-0.0, 1.936197, 10.358721]]}}, "alignment": "type II, with electrons in WSSe and holes in MoSTe, 1.46 eV apart", "barriers_from_first_into_second_eV": {"electron": 0.03, "hole": -0.444}, "stack": {"principal_strains": [[-0.0024, -0.0024], [0.0024, 0.0024]], "spacing_A": 3.798, "rigid_binding_meV_per_A2": 17.97, "rise_of_second_sheet_by_the_dipole_eV": -0.047, "before_relaxing": {"symbols": ["S", "W", "Se", "S", "W", "Se", "S", "W", "Se", "S", "W", "Se", "S", "W", "Se", "S", "W", "Se", "S", "W", "Se", "S", "W", "Se", "S", "W", "Se", "S", "W", "Se", "S", "W", "Se", "S", "W", "Se", "S", "W", "Se", "S", "Mo", "Te", "S", "Mo", "Te", "S", "Mo", "Te", "S", "Mo", "Te", "S", "Mo", "Te", "S", "Mo", "Te", "S", "Mo", "Te", "S", "Mo", "Te", "S", "Mo", "Te", "S", "Mo", "Te", "S", "Mo", "Te", "S", "Mo", "Te"], "cell": [[11.645529, 0.0, 0.0], [-5.822764, 10.085323, 0.0], [0.0, 0.0, 24.018103]], "positions": [[-1.343714, 8.016538, 7.0], [-2.687429, 9.309529, 8.529773], [-1.343714, 8.016538, 10.230382], [1.79162, 7.240744, 7.0], [0.447906, 8.533735, 8.529773], [1.79162, 7.240744, 10.230382], [4.926955, 6.46495, 7.0], [3.58324, 7.757941, 8.529773], [4.926955, 6.46495, 10.230382], [8.06229, 5.689156, 7.0], [6.718575, 6.982147, 8.529773], [8.06229, 5.689156, 10.230382], [-0.447905, 4.913362, 7.0], [-1.791619, 6.206353, 8.529773], [-0.447905, 4.913362, 10.230382], [2.68743, 4.137568, 7.0], [1.343715, 5.430559, 8.529773], [2.68743, 4.137568, 10.230382], [5.822765, 3.361774, 7.0], [4.47905, 4.654765, 8.529773], [5.822765, 3.361774, 10.230382], [8.958099, 2.58598, 7.0], [7.614385, 3.87897, 8.529773], [8.958099, 2.58598, 10.230382], [0.447905, 1.810186, 7.0], [-0.89581, 3.103176, 8.529773], [0.447905, 1.810186, 10.230382], [3.58324, 1.034392, 7.0], [2.239525, 2.327382, 8.529773], [3.58324, 1.034392, 10.230382], [6.718574, 0.258598, 7.0], [5.37486, 1.551588, 8.529773], [6.718574, 0.258598, 10.230382], [4.031145, 9.568127, 7.0], [8.510194, 0.775794, 8.529773], [4.031145, 9.568127, 10.230382], [-4.479049, 8.792333, 7.0], [0.0, 0.0, 8.529773], [-4.479049, 8.792333, 10.230382], [8.073686, 0.17, 17.018103], [9.044147, 1.850887, 15.549316], [8.073686, 0.17, 13.659382], [5.162304, 5.212662, 17.018103], [6.132765, 6.893549, 15.549316], [5.162304, 5.212662, 13.659382], [5.162304, 1.850887, 17.018103], [6.132765, 3.531774, 15.549316], [5.162304, 1.850887, 13.659382], [-0.66046, 8.574436, 17.018103], [6.132764, 0.17, 15.549316], [-0.66046, 8.574436, 13.659382], [2.250922, 6.893549, 17.018103], [3.221383, 8.574436, 15.549316], [2.250922, 6.893549, 13.659382], [2.250922, 3.531775, 17.018103], [3.221383, 5.212662, 15.549316], [2.250922, 3.531775, 13.659382], [2.250922, 0.17, 17.018103], [3.221382, 1.850887, 15.549316], [2.250922, 0.17, 13.659382], [-0.66046, 5.212662, 17.018103], [0.310001, 6.893549, 15.549316], [-0.66046, 5.212662, 13.659382], [-0.66046, 1.850887, 17.018103], [0.31, 3.531774, 15.549316], [-0.66046, 1.850887, 13.659382], [5.162305, 8.574436, 17.018103], [0.31, 0.17, 15.549316], [5.162305, 8.574436, 13.659382], [-3.571842, 6.893549, 17.018103], [-2.601382, 8.574436, 15.549316], [-3.571842, 6.893549, 13.659382], [8.073686, 3.531775, 17.018103], [-2.601382, 5.212662, 15.549316], [8.073686, 3.531775, 13.659382]]}, "relaxed": {"symbols": ["S", "W", "Se", "S", "W", "Se", "S", "W", "Se", "S", "W", "Se", "S", "W", "Se", "S", "W", "Se", "S", "W", "Se", "S", "W", "Se", "S", "W", "Se", "S", "W", "Se", "S", "W", "Se", "S", "W", "Se", "S", "W", "Se", "S", "Mo", "Te", "S", "Mo", "Te", "S", "Mo", "Te", "S", "Mo", "Te", "S", "Mo", "Te", "S", "Mo", "Te", "S", "Mo", "Te", "S", "Mo", "Te", "S", "Mo", "Te", "S", "Mo", "Te", "S", "Mo", "Te", "S", "Mo", "Te"], "cell": [[11.645529, 0.0, 0.0], [-5.822764, 10.085323, 0.0], [0.0, 0.0, 24.393037]], "positions": [[-1.344227, 8.016366, 7.000325], [-2.687581, 9.309833, 8.534536], [-1.345471, 8.01543, 10.236772], [1.791502, 7.241142, 7.000119], [0.446974, 8.534028, 8.533036], [1.789646, 7.241891, 10.234956], [4.927598, 6.465105, 7.001371], [3.582844, 7.758001, 8.533944], [4.926599, 6.466462, 10.239525], [8.06236, 5.688633, 7.001354], [6.719068, 6.981585, 8.535009], [8.062985, 5.68678, 10.239356], [-0.447692, 4.91314, 7.0], [-1.792103, 6.205867, 8.532671], [-0.447186, 4.911789, 10.233925], [2.687878, 4.138034, 7.001054], [1.34384, 5.430659, 8.531871], [2.688941, 4.140042, 10.236862], [5.822783, 3.361831, 7.00161], [4.480072, 4.656139, 8.534257], [5.823993, 3.362357, 10.241732], [8.957792, 2.585305, 7.001532], [7.61505, 3.877818, 8.534838], [8.95907, 2.58418, 10.240421], [0.447682, 1.810325, 7.000558], [-0.895673, 3.10261, 8.533411], [0.44994, 1.810626, 10.23769], [3.582847, 1.034912, 7.001552], [2.240329, 2.328389, 8.534207], [3.583587, 1.035256, 10.240737], [6.717899, 0.258717, 7.00157], [5.374131, 1.551992, 8.535134], [6.716393, 0.25855, 10.240853], [4.031028, 9.567693, 7.000744], [8.509108, 0.775381, 8.534959], [4.029675, 9.568686, 10.239286], [-4.478744, 8.792414, 7.000732], [1.3e-05, -0.000188, 8.534069], [-4.479042, 8.791761, 10.239474], [8.073942, 0.170038, 17.392768], [9.043922, 1.851435, 15.925328], [8.074736, 0.170705, 14.03512], [5.162287, 5.212769, 17.392807], [6.13269, 6.893467, 15.924963], [5.162132, 5.210201, 14.035556], [5.162289, 1.850791, 17.392657], [6.132542, 3.531496, 15.925274], [5.162956, 1.85023, 14.033976], [-0.660452, 8.574464, 17.392909], [6.133696, 0.170359, 15.925475], [-0.65771, 8.576178, 14.037597], [2.25111, 6.893605, 17.393012], [3.222259, 8.574629, 15.925469], [2.252669, 6.891949, 14.039577], [2.250901, 3.53158, 17.392932], [3.221657, 5.211728, 15.926087], [2.249525, 3.529454, 14.03847], [2.250851, 0.169837, 17.392914], [3.221582, 1.850036, 15.925376], [2.25102, 0.170194, 14.035435], [-0.660513, 5.212717, 17.393037], [0.310579, 6.893947, 15.926583], [-0.66164, 5.214152, 14.040472], [-0.660371, 1.850783, 17.392914], [0.309501, 3.531502, 15.926253], [-0.663064, 1.851585, 14.036693], [5.162454, 8.574511, 17.392966], [0.310012, 0.169912, 15.924834], [5.162676, 8.573671, 14.035609], [-3.572, 6.893731, 17.392937], [-2.601059, 8.574793, 15.925247], [-3.571719, 6.895, 14.036386], [8.073658, 3.531897, 17.392709], [-2.602129, 5.213322, 15.925881], [8.07189, 3.533, 14.035005]]}}, "notes_on_the_results": {"warnings": ["One barrier is too near zero for this method to settle the type of alignment."]}, "run_times": ["r²SCAN+rVV10 relaxation of a free sheet in VASP, on 10×10 k-points, 2 runs (3 atoms): 328 to 472 s each on 16 vCPUs (Intel Xeon).", "r²SCAN and HSE06 bands of a free sheet in VASP, on 18×18 k-points, 2 runs (3 atoms): 262 to 591 s each on 16 vCPUs (AMD EPYC, Intel Xeon).", "r²SCAN bands of a free sheet with spin–orbit coupling in VASP, on 36×36 k-points, 2 runs (3 atoms): 470 to 524 s each on 16 vCPUs (AMD EPYC, Intel Xeon).", "r²SCAN+rVV10 search for the stack's spacing in VASP, on 2×2 k-points (75 atoms): 3,990 s on 60 vCPUs (AMD EPYC).", "r²SCAN+rVV10 relaxation of the stack in VASP, on 2×2 k-points (75 atoms): 1,080 s on 60 vCPUs (AMD EPYC).", "r²SCAN+rVV10 energy and dipole of the stack in VASP, on 2×2 k-points (75 atoms): 1,032 s on 60 vCPUs (AMD EPYC).", "r²SCAN+rVV10 energy and dipole of the stack's lower sheet in VASP, on 2×2 k-points (39 atoms): 1,436 s on 60 vCPUs (AMD EPYC).", "r²SCAN+rVV10 energy and dipole of the stack's upper sheet in VASP, on 2×2 k-points (36 atoms): 333 s on 60 vCPUs (AMD EPYC)."]}